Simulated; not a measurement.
{"formula": "Li2ZnSnSe4", "space_group": "Pc", "property": "elastic stiffness", "method": {"name": "r²SCAN, from the stresses under strains of about 1% with the atoms relaxed, at 0 K", "program": "dft", "known_error": "In our tests of r²SCAN on semiconductors and insulators without moments, the bulk modulus was typically 6% from the measured one (167 crystals), and the shear modulus 4%, mostly too high (57)."}, "notes": ["The constants are the independent ones, in Voigt's notation, with x along a and y in the plane of a and b.", "The first three moduli are a polycrystal's, as Hill's means of Reuss's and Voigt's bounds, and they give the sound speeds and the Debye temperature. The hydrostatic bulk modulus is a single crystal's, in the limit of zero pressure. The minimum conductivity is Cahill's estimate of what vibrations alone would carry in the same solid fully disordered, at high temperature, and isn't the crystal's.", "An elastically stable crystal can still have unstable vibrations.", "The values leave out spin–orbit coupling.", "The remaining notes are on the crystal's structure and ground state.", "The gap in r²SCAN is typically 20 to 30% too narrow, by our tests."], "values": {"bulk_modulus_GPa": 34.9, "shear_modulus_GPa": 16.3, "young_modulus_GPa": 42.4, "poisson_ratio": 0.3, "elastically_stable": true, "elastic_constants_GPa": {"C11": 67.8, "C12": 20.1, "C13": 20.3, "C22": 60.0, "C23": 27.6, "C33": 51.2, "C44": 17.3, "C55": 15.8, "C66": 13.2, "C15": -0.2, "C25": 0.0, "C35": 0.4, "C46": -0.5}, "density_g_per_cm3": 4.28, "hydrostatic_bulk_modulus_GPa": 34.8, "bulk_modulus_bounds_GPa": [34.8, 35.0], "shear_modulus_bounds_GPa": [16.0, 16.7], "universal_anisotropy_index": 0.22, "bulk_over_shear_modulus": 2.14, "young_moduli_along_x_y_z_GPa": [57.9, 43.7, 36.5], "linear_compressibilities_along_x_y_z_per_TPa": [8.81, 8.43, 11.5], "longitudinal_sound_speed_km_per_s": 3.64, "transverse_sound_speed_km_per_s": 1.95, "mean_sound_speed_km_per_s": 2.18, "debye_temperature_K": 222, "minimum_lattice_thermal_conductivity_W_per_m_K": 0.49}, "measured": ["Measured: density 4.362 g/cm³ (monoclinic, calculated from X-ray cell)."], "structure": {"cell": {"a": 6.732, "b": 7.068, "c": 10.738, "beta": 128.78}, "sites": [["Li", "2a", 0, 0.1598, 0], ["Li", "2a", 0.2534, 0.335, 0.755], ["Zn", "2a", 0.7475, 0.3249, 0.2509], ["Sn", "2a", 0.4995, 0.1729, 0.5028], ["Se", "2a", 0.1166, 0.1822, 0.4982], ["Se", "2a", 0.382, 0.3277, 0.2515], ["Se", "2a", 0.6275, 0.1673, 0.0086], ["Se", "2a", 0.8689, 0.3455, 0.7507]], "relaxed_in": "r²SCAN", "starting_structure": "a measured one from the Crystallography Open Database"}, "ground_state": {"method": "r²SCAN", "program": "dft", "energy_above_hull_meV_per_atom": 0, "magnetic_order": "none"}, "run_times": {"this_property": ["r²SCAN relaxation in a fixed cell for the elastic constants, 9 runs (16 atoms, 48 k-points): from 20 s to 39 s (both of those: 4 steps) on 16 vCPUs (AMD EPYC), summing to 4.7 min."]}}